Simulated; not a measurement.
{"formula": "Sr3LaMn4O12", "space_group": "Pmm2", "property": "relaxed structure and formation energy", "method": {"name": "r²SCAN+U (U = 1.7 eV on Mn)", "program": "dft", "known_error": "On oxides and halides with a U in our tests, it missed measured formation enthalpies by 0.03 eV per atom and volumes by 1% on average. Its competing phases and elements may have used any of our builds. Put on one zero, their energies agreed within 0.13 meV per atom in nine of ten, but about one magnetic run in fifty ended in another state."}, "notes": ["A learned potential took the relaxation's first steps, and DFT finished it. No distortion of lower symmetry was looked for, except any that an order of spins or orbitals brings, so the crystal may be unstable against one.", "The hull is built from a list of measured and predicted phases of these elements, in the same method. Most of those were relaxed by a learned potential and then loosely by DFT, which in a few left the potential's cell as it was.", "The energies of the metals with a U, and of O₂, F₂ and Cl₂, each have a shift that is fitted to measured formation enthalpies.", "The states at the Fermi level are averaged over about 0.1 eV.", "A label such as Sr1 counts that element's sites, in the structure's order.", "The formation energy is relative to fcc Sr (ferromagnetic in r²SCAN, unlike the real metal; the moments lower that metal by about 8 meV per Sr atom), double hcp La, Mn's fitted energy and O₂'s fitted energy.", "r²SCAN+U can choose the wrong magnetic order, or give one to a crystal that really has none."], "caution": "Some of these results are doubtful; see the notes after them.", "values": {"formation_energy_eV_per_atom": -2.666, "energy_above_hull_meV_per_atom": 10, "band_gap_eV": 0.0, "states_at_fermi_level_per_eV_per_atom": 0.1, "unenhanced_sommerfeld_coefficient_mJ_per_K2_per_mol_of_atoms": 0.23, "density_g_per_cm3": 6.0, "volume_Å3_per_atom": 11.26, "magnetic_order": "antiferromagnetic", "kind_of_order_is_decided_in_this_method": true, "net_moment_μB_per_formula_unit": 0.0, "dimensions_of_bonding": 3, "is_polar": true, "nearest_neighbours_Å": {"Mn–O": 1.88, "La–O": 2.56, "Sr–O": 2.6}, "neighbours": {"Sr1 and Sr3": "12 O at 2.60 to 2.86 Å [SrO₁₂ cuboctahedron]", "Sr2": "12 O at 2.60 to 2.86 Å [SrO₁₂ cuboctahedron]", "La": "12 O at 2.56 to 2.90 Å [LaO₁₂ cuboctahedron]", "Mn1 and Mn2": "6 O at 1.88 to 1.93 Å [MnO₆ octahedron]", "O1 and O3": "2 Mn at 1.88 Å (172° apart) and 4 Sr at 2.60 to 2.86 Å", "O2": "2 Mn at 1.91 Å (172° apart), 2 Sr at 2.60 and 2.86 Å and 2 La at 2.73 Å", "O4": "2 Mn at 1.91 Å (171° apart), 2 La at 2.56 and 2.90 Å and 2 Sr at 2.73 Å", "O5 and O6": "2 Mn at 1.93 Å (171 to 177° apart), 3 Sr at 2.64 to 2.82 Å and 1 La at 2.60 to 2.72 Å"}, "shortest_distances_of_other_pairs_Å": {"Sr–Mn": 3.31, "La–Mn": 3.32, "Mn–Mn": 3.76, "Sr–Sr": 3.78, "Sr–La": 3.78}, "lowest_mixture_of_other_formulas": [{"formula": "SrMnO3", "space_group": "C222_1", "share_of_atoms": 0.5, "formation_energy_eV_per_atom": -2.551, "structure_is_from": "the Materials Project"}, {"formula": "SrLaMn2O6", "space_group": "I-42m", "share_of_atoms": 0.5, "formation_energy_eV_per_atom": -2.801, "structure_is_from": "the Materials Project"}], "energy_above_that_mixture_meV_per_atom": 10}, "structure": {"cell": {"a": 5.448, "b": 7.564, "c": 5.464}, "sites": [["Sr", "1a", 0, 0, 0], ["Sr", "1b", 0, 0.5, 0.0014], ["Sr", "1c", 0.5, 0, 0.5022], ["La", "1d", 0.5, 0.5, 0.5057], ["Mn", "2g", 0, 0.2483, 0.502], ["Mn", "2h", 0.5, 0.2482, 0.0026], ["O", "1a", 0, 0, 0.4771], ["O", "1b", 0, 0.5, 0.5255], ["O", "1c", 0.5, 0, 0.0262], ["O", "1d", 0.5, 0.5, 0.9743], ["O", "4i", 0.2525, 0.2428, 0.7498], ["O", "4i", 0.2542, 0.2672, 0.2565]], "relaxed_in": "r²SCAN+U (U = 1.7 eV on Mn)", "before_relaxation": {"source": "a calculated one from the Materials Project", "space_group": "P2", "cell": {"a": 5.479, "b": 5.515, "c": 7.819, "beta": 90.59}, "sites": [["Sr", "1a", 0, 0, 0], ["Sr", "1b", 0, 0.9972, 0.5], ["Sr", "1c", 0.5, 0.4961, 0], ["La", "1d", 0.5, 0.4942, 0.5], ["Mn", "2e", 0.0003, 0.4969, 0.7516], ["Mn", "2e", 0.4996, 0.9968, 0.2483], ["O", "1a", 0, 0.5361, 0], ["O", "1b", 0, 0.4619, 0.5], ["O", "1c", 0.5, 0.9597, 0], ["O", "1d", 0.5, 0.0406, 0.5], ["O", "2e", 0.231, 0.228, 0.766], ["O", "2e", 0.2352, 0.7621, 0.275], ["O", "2e", 0.2743, 0.2713, 0.2375], ["O", "2e", 0.2746, 0.7224, 0.7239]]}}, "notes_on_the_results": {"notes": ["The crystal's relaxation began in space group P2 with 20 atoms in the primitive cell, and ended within 0.03 Å of the higher symmetry of space group Pmm2.", "Through its 12 O, Sr1 shares faces with 6 Sr and 8 Mn, and corners with 4 Sr and 8 La. Through its 12 O, Sr2 shares faces with 2 Sr, 4 La and 8 Mn, and corners with 12 Sr. Through its 12 O, Sr3 shares faces with 4 Sr, 2 La and 8 Mn, and corners with 12 Sr. Through its 12 O, La shares faces with 6 Sr and 8 Mn, and corners with 8 Sr and 4 La. Through its 6 O, each Mn shares faces with 6 Sr and 2 La, and corners with 6 Mn (Mn–O–Mn 171 to 177°).", "Another structure of this formula, one from the Materials Project in space group Im-3m, is level with the crystal, and has nearly the same volume.", "Against the structure on which the magnetic orders were first compared, the lowest one's relaxation strains the crystal by up to 1.1%.", "Occupations of the d shells' natural orbitals, out of 1 for each spin, with U = 1.7 eV on Mn: Mn1, majority 1.00, 0.99 × 2, 0.61, 0.49 and minority 0.28, 0.26, 0.14 × 2, 0.12; Mn2, majority 1.00, 0.99 × 2, 0.61, 0.49 and minority 0.28, 0.26, 0.14 × 2, 0.12.", "The electrons with a U may settle in several states, and this is the lowest that a search found in this cell.", "The crystal comes out as a metal with its U, which suits insulators: a U favours moments, and an order of charges or orbitals that would open a gap can be missed."]}, "run_times": {"relaxation_and_ground_state": ["The learned potential PET-OMat, first guess at the structure, which DFT may not use (20 atoms): 10 s on 4 vCPUs (AMD EPYC).", "r²SCAN+U single point, 13 runs (20 atoms): from 14 s (24 k-points, spin-polarised, light settings) to 47 s (36 k-points, spin-polarised) on 4 vCPUs, summing to 6.3 min.", "r²SCAN+U single point, 38 runs (spin-polarised): from 12 s (20 atoms, 96 k-points, light settings) to 2.5 min (20 atoms, 400 k-points) on 16 vCPUs, summing to 17 min.", "r²SCAN+U search for the lowest filling of the orbitals, 2 runs (20 atoms, spin-polarised, light settings): 28 s (18 k-points) and 64 s (12 k-points) on 4 vCPUs (AMD EPYC).", "r²SCAN+U relaxation, 14 runs (spin-polarised): from 47 s (20 atoms, 200 k-points, 3 steps) to 6.0 min (40 atoms, 200 k-points, 5 steps) on 16 vCPUs, summing to 37 min.", "r²SCAN+U single point with band energies (20 atoms, 400 k-points, bands at 260 k-points, spin-polarised): 98 s on 16 vCPUs (AMD EPYC).", "Together these used 15 vCPU-hours."]}}